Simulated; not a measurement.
{"step": "Ti(CH3CH(CH3)O)2* → Ti(CH3CH(CH3)O)(CH3C(CH3)O)* + H*", "face": "Ti₅Si₃(0001)", "about": "Part of a network of reactions for the thermal atomic layer deposition of Ti5Si3 on itself. The slab was cut from the crystal at rev-vdW-DF2's lattice (a = 7.444, c = 5.105 Å), and is 7.7 Å thick, with its lowest 53% of atoms held and Si and Ti outermost. In rev-vdW-DF2 it had the lowest surface energy of 13 endings of 3 low-index faces that aren't polar, each in its smallest cell, at chemical potentials midway between those of the film's equilibria with its two neighbouring solids. It's a magnet in rev-vdW-DF2, with up to 0.3 μB on an atom, and the learned potentials that proposed its structures take no spin. In rev-vdW-DF2's tests of this slab with Cl, CO and an adatom, a finer k-mesh than the energies' moved an energy of adsorption by up to 0.005 eV (0.2%), and more held layers by 0.08 eV (3.8%), where the percentages are of those energies' mean size. The moments lie in the slab's held underside, and the calculated crystal has none. They vary by a few μB a cell with the method and the k-mesh, at little cost in energy. r²SCAN+rVV10 would make the clean slab a stronger magnet, and 10 meV an atom lower than without spin, but that state isn't used.", "method": "Plane-wave PAW DFT in our DFT code. rev-vdW-DF2 made the structures and vibrations, from starts that learned potentials proposed, and r²SCAN+rVV10, optB88-vdW and RPBE are single points on those structures. optB88-vdW is close kin to rev-vdW-DF2, so their agreement shows little, and RPBE has no dispersion, so it binds large fragments too weakly. A star marks what is adsorbed. Each fragment is alone in its cell on a clean face, where a film that grows is crowded and rough. Energies are electronic, with no zero-point energy unless they say so. The slab is Ti54Si36, with its lowest 48 atoms held, in a cell of 1.44 nm² by 25 Å, with a dipole correction. Its k-mesh is 2×2 shifted for structures and 3×3 shifted for energies, which are extrapolated from a Gaussian smearing of 0.2 eV. Each energy had a search for lower electronic states. rev-vdW-DF2's also tested for a magnet, and the other methods have spin only where it found one. Wavenumbers are with the slab held still, so by the reduced mass the stretch of a bond to one of its atoms is too low, by up to about half where that atom is much the lighter. Reactants and products are each at their lowest found, and apart, from runs that aren't among those timed here. Atoms count as bonded within 1.22 times the sum of their covalent radii plus 0.1 Å, and hollows of different stacking aren't told apart.", "search": "The learned potential PET-MAD began 18 scans and 40 guesses with the bonds half made, and refined the lowest, which it also tried at 24 other places. Another learned potential climbed from 32 copies of the lowest tops. DFT tried 3 of the lowest paths, and a lower one may exist. Moves between sites and conformers are taken to be faster than the step. One calculator jumped between all these structures, which is the likely cause of any warning on its trajectory's energy.", "known_errors": ["Against 15 barriers of small molecules on Ru, Rh, Ir and NiAl, derived from measurements (three are those of functionals that match molecular beams, one of them RPBE), the mean absolute error was 0.41 eV (46% of the mean size) in rev-vdW-DF2, 0.50 (55%) in r²SCAN+rVV10, 0.35 (39%) in optB88-vdW and 0.16 (18%) in RPBE. On average rev-vdW-DF2 put the 7 from the gas 0.56 eV (77%) too low, the 5 splittings on the surface 0.29 eV (31%) too low and the 3 recombinations 0.28 eV (22%) too high. In rev-vdW-DF2, 29 differences between them of over 0.2 eV (0.87 on average) were 58% off, and 86% had the right sign. So rev-vdW-DF2 missed our pass mark (0.2 eV and 25%, with differences under 50% off and 85% right in sign). RPBE met it. Trends between faces are barely tested. No measured case had a halogen, a precursor or a large ligand, or was on Mo or a silicide.", "In all 26 whole reactions that were checked against tabulated enthalpies (of metal halides, carbonyls and RuO₄), all four methods put the way from the gaseous precursor to the film too far uphill, by a mean 1.6 to 1.9 eV a molecule (47% to 57% of the mean size). Their spread doesn't show this error, and how it's shared among the steps is unknown.", "A random 162 steps were searched again on PET-MAD alone, about three times as hard and from another seed. In rev-vdW-DF2 its top was over 0.1 eV lower (about 14% of a typical barrier) in 24, and that much higher in 11. Only 10 of the lower ones were converged saddles that lead to the products, and those were at most 0.5 eV lower.", "As a test of the program alone, VASP made r²SCAN+rVV10 single points on the same structures for 1099 steps of smaller fragments without spin. Its barriers differed from our DFT code's by a mean 0.004 eV (0.6% of their mean size), and by at most 0.03."], "outcome": "The top is a saddle that was converged on DFT's forces, with a negative curvature along its mode. DFT relaxations from its two sides gave the structures before and after it. Those could stop at 0.05 eV/Å, so either may be a shelf and no true minimum.", "top_above_the_reactants_eV": {"rev-vdW-DF2": 0.33, "r²SCAN+rVV10": 0.35, "optB88-vdW": 0.39, "RPBE": 0.63, "range": "0.30 eV, 71% of their mean size (0.06 eV without RPBE)"}, "reaction_energy_eV": {"rev-vdW-DF2": -1.14, "r²SCAN+rVV10": -1.26, "optB88-vdW": -1.04, "RPBE": -0.55, "range": "0.71 eV, 71% of their mean size (0.22 eV without RPBE)", "signs": "agree"}, "rates": {"about": "By transition-state theory, at kT/h over the highest in free energy of the top and the two sides, with no tunnelling, diffusion or count of equivalent paths. Where two fragments meet, a constant is per site, and is to be multiplied by both coverages. The adsorbate's atoms vibrate harmonically on a rigid slab, with imaginary modes and those under 50 cm⁻¹ raised to that, which understates the entropy of what is loosely bound.", "°C": [200, 300, 400], "forward": {"rev-vdW-DF2_zero_point_change_to_the_top_eV": -0.18, "rev-vdW-DF2_prefactor_over_the_top_at_300_°C_per_s": "2.3e+12", "log10_rate_constant_per_s": {"rev-vdW-DF2": [10.8, 11.1, 11.4], "r²SCAN+rVV10": [10.5, 10.9, 11.2], "optB88-vdW": [10.1, 10.5, 10.9], "RPBE": [7.5, 8.4, 9.1], "range": [3.3, 2.7, 2.3], "range_without_RPBE": [0.7, 0.6, 0.5]}}, "backward": {"rev-vdW-DF2_zero_point_change_to_the_top_eV": 0.0, "rev-vdW-DF2_prefactor_over_the_top_at_300_°C_per_s": "2.4e+13", "log10_rate_constant_per_s": {"rev-vdW-DF2": [-2.3, 0.5, 2.4], "r²SCAN+rVV10": [-3.8, -0.7, 1.4], "optB88-vdW": [-1.9, 0.8, 2.7], "RPBE": [0.7, 3.0, 4.6], "range": [4.5, 3.7, 3.2], "range_without_RPBE": [1.9, 1.5, 1.3]}}}, "in_rev-vdW-DF2": {"apart": {"Ti(CH3CH(CH3)O)2*": "Ti to 3 Si and 3 Ti; O to 1 Ti (×2)", "Ti(CH3CH(CH3)O)(CH3C(CH3)O)*": "Ti to 3 Si and 3 Ti; O to 1 Ti (×2); C to 2 Ti; C to 1 Ti; H to 1 Ti", "H*": "H to 3 Ti"}, "along_the_path": {"before": {"eV_against_the_top_on_the_structures_mesh": -0.23, "parting_C6–H7_Å": 1.12, "bonded": "Ti to 3 Si and 3 Ti; O to 1 Ti (×2)"}, "top": {"eV_against_the_top_on_the_structures_mesh": 0.0, "parting_C6–H7_Å": 1.5, "bonded": "Ti to 3 Si and 3 Ti; C to 1 Ti; H to 1 Ti; O to 1 Ti (×2)"}, "after": {"eV_against_the_top_on_the_structures_mesh": -0.79, "parting_C6–H7_Å": 2.78, "bonded": "Ti to 3 Si and 3 Ti; C to 1 Ti; H to 3 Ti; O to 1 Ti (×2)"}}, "at_the_top": {"bonds_to_the_slab_Å": {"Ti1–Si(s)": [2.58, 2.75, 2.89], "Ti1–Ti(s)": [2.62, 2.87, 2.98], "C6–Ti(s)": [2.39], "H7–Ti(s)": [1.89], "O12–Ti(s)": [2.1], "O23–Ti(s)": [2.03]}, "own_bonds_Å": {"C2–C6": 1.51, "C6–C8": 1.52, "Ti1–O12": 2.0, "C6–O12": 1.38, "C13–C17": 1.52, "C17–C19": 1.52, "Ti1–O23": 2.0, "C17–O23": 1.45}, "bader_charge_e": -0.32, "bader_charges_e": {"Ti1": 1.33, "C2": 0.02, "C6": 0.46, "C8": -0.01, "O12": -1.18, "C13": -0.03, "C17": 0.47, "C19": 0.03, "O23": -1.15}, "work_function_eV": {"clean": 4.54, "with_it": 3.56}, "d_band_centre_of_the_bonded_atoms_when_clean_eV": 1.04, "moment_of_the_cell_μB": {"clean": 2.07, "with_it": 2.89}, "largest_move_of_a_slab_atom_Å": 0.32, "wavenumbers_cm-1": "948i 54 59 64 71 100 130 143 151 177 189 208 216 229 241 247 267 286 314 339 385 403 458 510 518 533 789 810 839 893 904 911 914 968 983 1063 1082 1119 1147 1176 1190 1293 1312 1339 1340 1356 1360 1413 1417 1423 1428 1430 1438 1442 1455 1463 2848 2867 2907 2913 2939 2952 2969 2981 2989 3006 3011 3016 3030", "structure_Å": "Ti1 0.00 0.00 1.32; C2 -0.64 -3.96 3.15; H3 -1.35 -4.80 3.12; H4 0.33 -4.30 2.77; H5 -0.52 -3.65 4.21; C6 -1.16 -2.78 2.35; H7 -1.70 -3.41 1.09; C8 -2.46 -2.21 2.88; H9 -2.79 -1.33 2.31; H10 -3.26 -2.97 2.87; H11 -2.32 -1.90 3.93; O12 -0.19 -1.85 2.08; C13 0.11 1.50 3.81; H14 -0.10 0.47 4.14; H15 0.99 1.51 3.13; H16 0.40 2.09 4.69; C17 -1.11 2.11 3.11; H18 -0.86 3.13 2.76; C19 -2.35 2.15 3.99; H20 -2.61 1.14 4.33; H21 -3.20 2.56 3.42; H22 -2.18 2.79 4.87; O23 -1.39 1.30 1.94; Ti(s) 0.31 0.18 -1.27; Ti(s) -1.88 1.95 0.08; Ti(s) -0.31 -2.59 0.12; Si(s) -1.90 -0.64 -0.29; Si(s) 0.65 2.45 -0.05; Si(s) 2.08 -1.23 0.02"}}, "doubts": ["Some of these results are doubtful; see the notes after them."], "notes_on_the_results": {"doubts": ["Ti(CH3CH(CH3)O)2* has no spin in r²SCAN+rVV10, which would make the slab a stronger magnet. Its energy includes rev-vdW-DF2's change with spin less the clean slab's, of -0.02 eV.", "Ti(CH3CH(CH3)O)2* had the program's warning on its electronic state: unconfirmed state.", "Ti(CH3CH(CH3)O)(CH3C(CH3)O)* has no spin in r²SCAN+rVV10, which would make the slab a stronger magnet. Its energy includes rev-vdW-DF2's change with spin less the clean slab's, of -0.03 eV.", "Ti(CH3CH(CH3)O)(CH3C(CH3)O)* had the program's warning on its electronic state: unconfirmed state.", "H* has no spin in r²SCAN+rVV10, which would make the slab a stronger magnet. Its energy includes rev-vdW-DF2's change with spin less the clean slab's, of -0.03 eV.", "H* had the program's warning on its electronic state: changed order, unconfirmed state.", "The top has no spin in r²SCAN+rVV10, which would make the slab a stronger magnet. Its energy includes rev-vdW-DF2's change with spin less the clean slab's, of -0.02 eV.", "The top had the program's warning on its electronic state: unconfirmed state."]}, "run_times": ["a search for a fragment's poses with the learned potential PET-MAD (113 atoms): 1,295 s on 16 vCPUs (AMD EPYC).", "a search for a step's saddles with the learned potential PET-MAD (113 atoms): 1,296 s on 16 vCPUs (AMD EPYC).", "rev-vdW-DF2 search for a saddle and its ends in our DFT code, with the learned potential PET-MAD choosing the steps (113 atoms): 4,065 s on 16 vCPUs (Intel Xeon).", "rev-vdW-DF2 relaxation of a slab in our DFT code (90 atoms): 360 s on 16 vCPUs (AMD EPYC).", "rev-vdW-DF2 single point on a slab in our DFT code, with a search for lower electronic states, 4 runs (90 to 113 atoms): 38 to 9,352 s each on 16 vCPUs (AMD EPYC, Intel Xeon).", "r²SCAN+rVV10 single point on a slab in our DFT code, with a search for lower electronic states, 2 runs (90 to 113 atoms): 204 to 334 s each on 16 vCPUs (AMD EPYC, Intel Xeon).", "optB88-vdW single point on a slab in our DFT code, with a search for lower electronic states (90 atoms): 889 s on 16 vCPUs (AMD EPYC).", "RPBE single point on a slab in our DFT code, with a search for lower electronic states (90 atoms): 1,175 s on 16 vCPUs (AMD EPYC).", "searches for saddles and their ends with a learned potential, and not DFT (113 atoms): 25 s on one shared H100.", "rev-vdW-DF2 single point on a slab in our DFT code, with a search for lower electronic states (113 atoms): 1,299 s on 32 vCPUs (AMD EPYC).", "optB88-vdW single point on a slab in our DFT code, with a search for lower electronic states (113 atoms): 583 s on 32 vCPUs (AMD EPYC).", "RPBE single point on a slab in our DFT code, with a search for lower electronic states (113 atoms): 397 s on 32 vCPUs (AMD EPYC).", "rev-vdW-DF2 force constants of an adsorbate by finite differences in our DFT code, 4 runs (113 atoms): 2,078 to 5,209 s each on 16 vCPUs (Intel Xeon)."]}